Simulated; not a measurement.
{"series": "Core levels after adsorption of pyrrole on the close-packed faces of bare metals", "what_changes": "the metal", "about": "These values are gathered from the members' own records, and the series may have further members that aren't given here. A pair of members is compared in the methods that have both. The methods disagree on it if two put it in opposite orders, each by more than any stated margin, and it's otherwise too close to tell if one is within that margin. Signs are counted likewise. A percentage is null where the mean size is within the margin. Agreement between methods doesn't show that they're right.", "quantities": [{"quantity": "N 1s binding energy from the Fermi level, in eV", "methods_and_checks": ["Plane-wave PAW DFT in VASP 6.6.1, as the difference of total energies with and without a core hole, corrected on a surface for the hole's periodic images. Each functional takes the same structure, which r²SCAN+rVV10 in our DFT code relaxed, mostly from a learned potential's proposal. Each element's binding energies are tied to one measured line, so the functionals' agreement on their size shows little, and it's their changes between members that test them. The runs have a frozen core, and on our test molecules r²SCAN's 2p shifts of Al, Si, P and S were on average 6 to 7% larger than all-electron PySCF's, by up to 0.6 eV, and some metals' were off by as large a share or more. A small shift whose initial- and final-state parts nearly cancel can be off by a larger one. A member with unlike atoms of an element gives the sort that its note names. Unless the quantity names an element, that atom can be of another element from one member to the next, as the one that binds comes first. Outside metals each face has its own zero, its vacuum level, so a change of binding energy between faces includes that of their potentials, and spectra wouldn't show it as it stands. Members can differ in their site and coverage, and their own records have the known errors."], "members": [{"member": "bare Co(0001)", "note": "1s of N in pyrrole, bonded to H and 2 C, and to Co of the surface; its sort is unchecked against measurements", "r²SCAN": 400.04, "RPBE": 400.09, "PBEsol": 400.18}, {"member": "bare Cu(111)", "note": "1s of N in pyrrole (which has no bond to the surface), bonded to H and 2 C; its own record has a doubt; its sort is unchecked against measurements", "r²SCAN": 400.51, "RPBE": 400.44, "PBEsol": 400.44}, {"member": "bare Mo(110)", "note": "1s of N in pyrrole, bonded to H and 2 C, and to Mo of the surface; its sort is unchecked against measurements", "r²SCAN": 399.78, "RPBE": 399.81, "PBEsol": 399.93}, {"member": "bare Rh(111)", "note": "1s of N in pyrrole, bonded to H and 2 C, and to Rh of the surface; its sort is unchecked against measurements", "r²SCAN": 400.21, "RPBE": 400.22, "PBEsol": 400.29}, {"member": "bare W(110)", "note": "1s of N in pyrrole, bonded to H and 2 C, and to W of the surface; its sort is unchecked against measurements", "r²SCAN": 399.84, "RPBE": 399.89, "PBEsol": 400.0}, {"member": "bare Ir(111)", "note": "1s of N in pyrrole, bonded to H and 2 C, and to Ir of the surface; its sort is unchecked against measurements", "r²SCAN": 400.26, "RPBE": 400.3, "PBEsol": 400.38}], "agreement": {"margin": 0.1, "all methods": {"on_each_member's_sign": {"agree": 6, "disagree": 0}, "on_each_pair's_order": {"agree": 12, "disagree": 0, "too_close_to_tell": 3}}, "RPBE against r²SCAN": {"on_each_member's_sign": {"agree": 6, "disagree": 0}, "on_each_pair's_order": {"agree": 13, "disagree": 0, "too_close_to_tell": 2}, "mean_difference": 0.0183, "mean_absolute_difference_as_percent_of_the_mean_size": 0.0, "mean_absolute_difference_in_changes_between_members_as_percent_of_their_mean_size": 14.4}, "PBEsol against r²SCAN": {"on_each_member's_sign": {"agree": 6, "disagree": 0}, "on_each_pair's_order": {"agree": 12, "disagree": 0, "too_close_to_tell": 3}, "mean_difference": 0.0967, "mean_absolute_difference_as_percent_of_the_mean_size": 0.0, "mean_absolute_difference_in_changes_between_members_as_percent_of_their_mean_size": 27.2}}}, {"quantity": "shift from free pyrrole's N bonded to H and 2 C, in eV", "methods_and_checks": ["Plane-wave PAW DFT in VASP 6.6.1, as the difference of total energies with and without a core hole, corrected on a surface for the hole's periodic images. Each functional takes the same structure, which r²SCAN+rVV10 in our DFT code relaxed, mostly from a learned potential's proposal. Each element's binding energies are tied to one measured line, so the functionals' agreement on their size shows little, and it's their changes between members that test them. The runs have a frozen core, and on our test molecules r²SCAN's 2p shifts of Al, Si, P and S were on average 6 to 7% larger than all-electron PySCF's, by up to 0.6 eV, and some metals' were off by as large a share or more. A small shift whose initial- and final-state parts nearly cancel can be off by a larger one. A member with unlike atoms of an element gives the sort that its note names. Unless the quantity names an element, that atom can be of another element from one member to the next, as the one that binds comes first. Outside metals each face has its own zero, its vacuum level, so a change of binding energy between faces includes that of their potentials, and spectra wouldn't show it as it stands. Members can differ in their site and coverage, and their own records have the known errors."], "members": [{"member": "bare Co(0001)", "note": "1s of N in pyrrole, bonded to H and 2 C, and to Co of the surface; counted from free pyrrole's N bonded to H and 2 C; its sort is unchecked against measurements", "r²SCAN": -1.12, "RPBE": -1.21, "PBEsol": -0.96}, {"member": "bare Cu(111)", "note": "1s of N in pyrrole (which has no bond to the surface), bonded to H and 2 C; counted from free pyrrole's N bonded to H and 2 C; its own record has a doubt; its sort is unchecked against measurements", "r²SCAN": -0.82, "RPBE": -1.04, "PBEsol": -0.88}, {"member": "bare Mo(110)", "note": "1s of N in pyrrole, bonded to H and 2 C, and to Mo of the surface; counted from free pyrrole's N bonded to H and 2 C; its sort is unchecked against measurements", "r²SCAN": -1.76, "RPBE": -1.83, "PBEsol": -1.58}, {"member": "bare Rh(111)", "note": "1s of N in pyrrole, bonded to H and 2 C, and to Rh of the surface; counted from free pyrrole's N bonded to H and 2 C; its sort is unchecked against measurements", "r²SCAN": -0.83, "RPBE": -0.9, "PBEsol": -0.66}, {"member": "bare W(110)", "note": "1s of N in pyrrole, bonded to H and 2 C, and to W of the surface; counted from free pyrrole's N bonded to H and 2 C; its sort is unchecked against measurements", "r²SCAN": -1.42, "RPBE": -1.52, "PBEsol": -1.32}, {"member": "bare Ir(111)", "note": "1s of N in pyrrole, bonded to H and 2 C, and to Ir of the surface; counted from free pyrrole's N bonded to H and 2 C; its sort is unchecked against measurements", "r²SCAN": -0.35, "RPBE": -0.44, "PBEsol": -0.22}], "agreement": {"margin": 0.1, "all methods": {"on_each_member's_sign": {"agree": 6, "disagree": 0}, "on_each_pair's_order": {"agree": 13, "disagree": 0, "too_close_to_tell": 2}}, "RPBE against r²SCAN": {"on_each_member's_sign": {"agree": 6, "disagree": 0}, "on_each_pair's_order": {"agree": 14, "disagree": 0, "too_close_to_tell": 1}, "mean_difference": -0.107, "mean_absolute_difference_as_percent_of_the_mean_size": 10.2, "mean_absolute_difference_in_changes_between_members_as_percent_of_their_mean_size": 9.2}, "PBEsol against r²SCAN": {"on_each_member's_sign": {"agree": 6, "disagree": 0}, "on_each_pair's_order": {"agree": 13, "disagree": 0, "too_close_to_tell": 2}, "mean_difference": 0.113, "mean_absolute_difference_as_percent_of_the_mean_size": 12.7, "mean_absolute_difference_in_changes_between_members_as_percent_of_their_mean_size": 15.8}}}, {"quantity": "C 1s binding energy from the Fermi level, in eV", "methods_and_checks": ["Plane-wave PAW DFT in VASP 6.6.1, as the difference of total energies with and without a core hole, corrected on a surface for the hole's periodic images. Each functional takes the same structure, which r²SCAN+rVV10 in our DFT code relaxed, mostly from a learned potential's proposal. Each element's binding energies are tied to one measured line, so the functionals' agreement on their size shows little, and it's their changes between members that test them. The runs have a frozen core, and on our test molecules r²SCAN's 2p shifts of Al, Si, P and S were on average 6 to 7% larger than all-electron PySCF's, by up to 0.6 eV, and some metals' were off by as large a share or more. A small shift whose initial- and final-state parts nearly cancel can be off by a larger one. A member with unlike atoms of an element gives the sort that its note names. Unless the quantity names an element, that atom can be of another element from one member to the next, as the one that binds comes first. Outside metals each face has its own zero, its vacuum level, so a change of binding energy between faces includes that of their potentials, and spectra wouldn't show it as it stands. Members can differ in their site and coverage, and their own records have the known errors."], "members": [{"member": "bare Co(0001)", "note": "1s of C in pyrrole, bonded to H, C and N, and to Co of the surface; its sort is unchecked against measurements", "r²SCAN": 285.28, "RPBE": 285.32, "PBEsol": 285.42}, {"member": "bare Cu(111)", "note": "1s of C in pyrrole (which has no bond to the surface), bonded to H, N and C; its own record has a doubt; its sort is unchecked against measurements", "r²SCAN": 285.36, "RPBE": 285.3, "PBEsol": 285.32}, {"member": "bare Mo(110)", "note": "1s of C in pyrrole, bonded to H, N and C, and to Mo of the surface; its sort is unchecked against measurements", "r²SCAN": 284.75, "RPBE": 284.78, "PBEsol": 284.9}, {"member": "bare Rh(111)", "note": "1s of C in pyrrole, bonded to H, C and N, and to Rh of the surface; its sort is unchecked against measurements", "r²SCAN": 285.3, "RPBE": 285.3, "PBEsol": 285.38}, {"member": "bare W(110)", "note": "1s of C in pyrrole, bonded to H and 2 C, and to 2 W of the surface; its sort is unchecked against measurements", "r²SCAN": 284.31, "RPBE": 284.37, "PBEsol": 284.49}, {"member": "bare Ir(111)", "note": "1s of C in pyrrole, bonded to H, C and N, and to Ir of the surface; its sort is unchecked against measurements", "r²SCAN": 285.41, "RPBE": 285.42, "PBEsol": 285.51}]}, {"quantity": "shift from free pyrrole's C bonded to H, N and C, in eV", "methods_and_checks": ["Plane-wave PAW DFT in VASP 6.6.1, as the difference of total energies with and without a core hole, corrected on a surface for the hole's periodic images. Each functional takes the same structure, which r²SCAN+rVV10 in our DFT code relaxed, mostly from a learned potential's proposal. Each element's binding energies are tied to one measured line, so the functionals' agreement on their size shows little, and it's their changes between members that test them. The runs have a frozen core, and on our test molecules r²SCAN's 2p shifts of Al, Si, P and S were on average 6 to 7% larger than all-electron PySCF's, by up to 0.6 eV, and some metals' were off by as large a share or more. A small shift whose initial- and final-state parts nearly cancel can be off by a larger one. A member with unlike atoms of an element gives the sort that its note names. Unless the quantity names an element, that atom can be of another element from one member to the next, as the one that binds comes first. Outside metals each face has its own zero, its vacuum level, so a change of binding energy between faces includes that of their potentials, and spectra wouldn't show it as it stands. Members can differ in their site and coverage, and their own records have the known errors."], "members": [{"member": "bare Co(0001)", "note": "1s of C in pyrrole, bonded to H, C and N, and to Co of the surface; counted from free pyrrole's C bonded to H, N and C; its sort is unchecked against measurements", "r²SCAN": -0.47, "RPBE": -0.57, "PBEsol": -0.32}, {"member": "bare Cu(111)", "note": "1s of C in pyrrole (which has no bond to the surface), bonded to H, N and C; counted from free pyrrole's C bonded to H, N and C; its own record has a doubt; its sort is unchecked against measurements", "r²SCAN": -0.55, "RPBE": -0.76, "PBEsol": -0.6}, {"member": "bare Mo(110)", "note": "1s of C in pyrrole, bonded to H, N and C, and to Mo of the surface; counted from free pyrrole's C bonded to H, N and C; its sort is unchecked against measurements", "r²SCAN": -1.38, "RPBE": -1.44, "PBEsol": -1.2}, {"member": "bare Rh(111)", "note": "1s of C in pyrrole, bonded to H, C and N, and to Rh of the surface; counted from free pyrrole's C bonded to H, N and C; its sort is unchecked against measurements", "r²SCAN": -0.32, "RPBE": -0.4, "PBEsol": -0.17}, {"member": "bare W(110)", "note": "1s of C in pyrrole, bonded to H, N and C, and to W of the surface; counted from free pyrrole's C bonded to H, N and C; its sort is unchecked against measurements", "r²SCAN": -1.07, "RPBE": -1.17, "PBEsol": -0.99}, {"member": "bare Ir(111)", "note": "1s of C in pyrrole, bonded to H, C and N, and to Ir of the surface; counted from free pyrrole's C bonded to H, N and C; its sort is unchecked against measurements", "r²SCAN": 0.21, "RPBE": 0.1, "PBEsol": 0.31}], "agreement": {"margin": 0.1, "all methods": {"on_each_member's_sign": {"agree": 5, "disagree": 0, "too_close_to_tell": 1}, "on_each_pair's_order": {"agree": 14, "disagree": 0, "too_close_to_tell": 1}}, "RPBE against r²SCAN": {"on_each_member's_sign": {"agree": 5, "disagree": 0, "too_close_to_tell": 1}, "on_each_pair's_order": {"agree": 14, "disagree": 0, "too_close_to_tell": 1}, "mean_difference": -0.11, "mean_absolute_difference_as_percent_of_the_mean_size": 16.5, "mean_absolute_difference_in_changes_between_members_as_percent_of_their_mean_size": 8.2}, "PBEsol against r²SCAN": {"on_each_member's_sign": {"agree": 6, "disagree": 0}, "on_each_pair's_order": {"agree": 14, "disagree": 0, "too_close_to_tell": 1}, "mean_difference": 0.102, "mean_absolute_difference_as_percent_of_the_mean_size": 17.8, "mean_absolute_difference_in_changes_between_members_as_percent_of_their_mean_size": 13.7}}}, {"quantity": "shift from free pyrrole's C bonded to H and 2 C, in eV", "methods_and_checks": ["Plane-wave PAW DFT in VASP 6.6.1, as the difference of total energies with and without a core hole, corrected on a surface for the hole's periodic images. Each functional takes the same structure, which r²SCAN+rVV10 in our DFT code relaxed, mostly from a learned potential's proposal. Each element's binding energies are tied to one measured line, so the functionals' agreement on their size shows little, and it's their changes between members that test them. The runs have a frozen core, and on our test molecules r²SCAN's 2p shifts of Al, Si, P and S were on average 6 to 7% larger than all-electron PySCF's, by up to 0.6 eV, and some metals' were off by as large a share or more. A small shift whose initial- and final-state parts nearly cancel can be off by a larger one. A member with unlike atoms of an element gives the sort that its note names. Unless the quantity names an element, that atom can be of another element from one member to the next, as the one that binds comes first. Outside metals each face has its own zero, its vacuum level, so a change of binding energy between faces includes that of their potentials, and spectra wouldn't show it as it stands. Members can differ in their site and coverage, and their own records have the known errors."], "members": [{"member": "bare Co(0001)", "note": "1s of C in pyrrole, bonded to H and 2 C, and to Co of the surface; counted from free pyrrole's C bonded to H and 2 C; its sort is unchecked against measurements", "r²SCAN": -0.48, "RPBE": -0.59, "PBEsol": -0.35}, {"member": "bare Cu(111)", "note": "1s of C in pyrrole (which has no bond to the surface), bonded to H and 2 C; counted from free pyrrole's C bonded to H and 2 C; its own record has a doubt; its sort is unchecked against measurements", "r²SCAN": -0.43, "RPBE": -0.63, "PBEsol": -0.48}, {"member": "bare Mo(110)", "note": "1s of C in pyrrole, bonded to H and 2 C, and to 2 Mo of the surface; counted from free pyrrole's C bonded to H and 2 C; its sort is unchecked against measurements", "r²SCAN": -1.0, "RPBE": -1.06, "PBEsol": -0.81}, {"member": "bare Rh(111)", "note": "1s of C in pyrrole, bonded to H and 2 C, and to Rh of the surface; counted from free pyrrole's C bonded to H and 2 C; its sort is unchecked against measurements", "r²SCAN": -0.27, "RPBE": -0.36, "PBEsol": -0.13}, {"member": "bare W(110)", "note": "1s of C in pyrrole, bonded to H and 2 C, and to 2 W of the surface; counted from free pyrrole's C bonded to H and 2 C; its sort is unchecked against measurements", "r²SCAN": -0.66, "RPBE": -0.76, "PBEsol": -0.58}, {"member": "bare Ir(111)", "note": "1s of C in pyrrole, bonded to H and 2 C, and to Ir of the surface; counted from free pyrrole's C bonded to H and 2 C; its sort is unchecked against measurements", "r²SCAN": 0.23, "RPBE": 0.11, "PBEsol": 0.32}], "agreement": {"margin": 0.1, "all methods": {"on_each_member's_sign": {"agree": 6, "disagree": 0}, "on_each_pair's_order": {"agree": 13, "disagree": 0, "too_close_to_tell": 2}}, "RPBE against r²SCAN": {"on_each_member's_sign": {"agree": 6, "disagree": 0}, "on_each_pair's_order": {"agree": 14, "disagree": 0, "too_close_to_tell": 1}, "mean_difference": -0.113, "mean_absolute_difference_as_percent_of_the_mean_size": 22.1, "mean_absolute_difference_in_changes_between_members_as_percent_of_their_mean_size": 10.9}, "PBEsol against r²SCAN": {"on_each_member's_sign": {"agree": 6, "disagree": 0}, "on_each_pair's_order": {"agree": 13, "disagree": 0, "too_close_to_tell": 2}, "mean_difference": 0.0967, "mean_absolute_difference_as_percent_of_the_mean_size": 22.1, "mean_absolute_difference_in_changes_between_members_as_percent_of_their_mean_size": 19.3}}}, {"quantity": "shift from the substrate's own line, of a surface atom that the species has changed, in eV", "methods_and_checks": ["Plane-wave PAW DFT in VASP 6.6.1, as the difference of total energies with and without a core hole, corrected on a surface for the hole's periodic images. Each functional takes the same structure, which r²SCAN+rVV10 in our DFT code relaxed, mostly from a learned potential's proposal. Each element's binding energies are tied to one measured line, so the functionals' agreement on their size shows little, and it's their changes between members that test them. The runs have a frozen core, and on our test molecules r²SCAN's 2p shifts of Al, Si, P and S were on average 6 to 7% larger than all-electron PySCF's, by up to 0.6 eV, and some metals' were off by as large a share or more. A small shift whose initial- and final-state parts nearly cancel can be off by a larger one. A member with unlike atoms of an element gives the sort that its note names. Unless the quantity names an element, that atom can be of another element from one member to the next, as the one that binds comes first. Outside metals each face has its own zero, its vacuum level, so a change of binding energy between faces includes that of their potentials, and spectra wouldn't show it as it stands. Members can differ in their site and coverage, and their own records have the known errors."], "members": [{"member": "bare Co(0001)", "note": "2p3/2 of surface Co bonded to 9 Co, and to N of the species; its own record has a doubt; its sort is unchecked against measurements", "r²SCAN": -0.03, "RPBE": -0.12, "PBEsol": -0.12}, {"member": "bare Mo(110)", "note": "3d5/2 of surface Mo bonded to 10 Mo, and to 2 C of the species; the mean of 2 at -0.35 and 1 at 0.09 in r²SCAN; its sort is unchecked against measurements", "r²SCAN": -0.2, "RPBE": -0.21, "PBEsol": -0.21}, {"member": "bare Rh(111)", "note": "3d5/2 of surface Rh bonded to 9 Rh, and to 2 C of the species; its sort is unchecked against measurements", "r²SCAN": 0.05, "RPBE": 0.02, "PBEsol": -0.01}, {"member": "bare W(110)", "note": "4f7/2 of surface W bonded to 10 W, and to 2 C of the species; the mean of 2 at -0.41 and 1 at 0.11 in r²SCAN; its sort is unchecked against measurements", "r²SCAN": -0.23, "RPBE": -0.22, "PBEsol": -0.22}, {"member": "bare Ir(111)", "note": "4f7/2 of surface Ir bonded to 9 Ir, and to 2 C of the species; its sort is unchecked against measurements", "r²SCAN": -0.08, "RPBE": -0.08, "PBEsol": -0.1}], "agreement": {"margin": 0.1, "all methods": {"on_each_member's_sign": {"agree": 2, "disagree": 0, "too_close_to_tell": 3}, "on_each_pair's_order": {"agree": 4, "disagree": 0, "too_close_to_tell": 6}}, "RPBE against r²SCAN": {"on_each_member's_sign": {"agree": 2, "disagree": 0, "too_close_to_tell": 3}, "on_each_pair's_order": {"agree": 4, "disagree": 0, "too_close_to_tell": 6}, "mean_difference": -0.024, "mean_absolute_difference_as_percent_of_the_mean_size": 23.7, "mean_absolute_difference_in_changes_between_members_as_percent_of_their_mean_size": 31.5}, "PBEsol against r²SCAN": {"on_each_member's_sign": {"agree": 2, "disagree": 0, "too_close_to_tell": 3}, "on_each_pair's_order": {"agree": 4, "disagree": 0, "too_close_to_tell": 6}, "mean_difference": -0.034, "mean_absolute_difference_as_percent_of_the_mean_size": 32.2, "mean_absolute_difference_in_changes_between_members_as_percent_of_their_mean_size": 34.2}}}]}